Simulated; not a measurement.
{"formula": "TlErCr2O8", "space_group": "P-3m1", "property": "orbital make-up of the electronic states", "method": {"name": "r²SCAN, with Löwdin's projections of the states", "program": "our DFT code", "known_error": "In our tests on 61 crystals, our DFT code and VASP agreed within 0.05 eV on a centre and 1 point on a share nine times in ten, but another choice of orbitals often changes a share by 10 to 60% of itself, and typically moves a centre by 0.1 eV, or by 0.3 for an early metal's d and 0.7 for a metal's p."}, "notes": ["Our DFT code projects the states on free atoms' orbitals, made orthogonal by Löwdin's method, and our own script averages over energy, so counts and shares are approximate.", "A shell's centre is the mean energy of the middle 80% of its filled states, over all its element's atoms, and its marks are the means around their 10% and 90% points. Its count includes its share of the bonds, so a formally empty shell has one too.", "What a shell has below the lowest energy that is counted, as in the 2s bands of N, O and F, is left out, so its count can be short.", "Energies are from the valence-band top, and states are counted down to −12 eV, or −17 for Tl 6s. A shell may have gaps between its marks, so its centre is a mean and needn't be a level. Weight in a distant band can pull a mark far out, and the centre too.", "The shares of the highest filled and the lowest empty state are means over any states that are degenerate with them. Those within 0.3 eV can differ, since a flatter band nearby can outweigh that state.", "The rest of the states lies in shells that aren't named, such as most elements' outer s, or in no orbital, as between the atoms. Most metals' empty p shells aren't projected on, so their neighbours' counts and shares take in part of that weight.", "The d shell of Er is wide enough to take in part of the neighbours' states, so its weight in the filled states can be too high.", "These states are calculated without spin–orbit coupling, which would split Tl 6p.", "The remaining notes are on the crystal's structure and ground state.", "Er is calculated as trivalent, with its 4f electrons held in the core, so their moment and levels are left out. Its PAW file is pslibrary's, regenerated with an added f projector that was set by agreement with VASP.", "The gap in r²SCAN is usually too narrow, but the 4f levels that are left out, above all Pr's and Tb's, can really lie inside a wide gap, and make the real one narrower still.", "The ground state's values with spin–orbit coupling are our DFT code's without it, plus the changes that VASP finds in r²SCAN, since our DFT code can't add it with our PAW files that hold 4f electrons in the core."], "values": {"filled_shells": {"Tl 6s": {"electrons_per_atom": 1.9, "centre_eV": -1.7, "lower_mark_eV": -4.3, "upper_mark_eV": -0.2}, "Tl 6p": {"electrons_per_atom": 0.4, "centre_eV": -2.6, "lower_mark_eV": -3.9, "upper_mark_eV": -0.9}, "Er 5d": {"electrons_per_atom": 1.1, "centre_eV": -2.84, "lower_mark_eV": -4.2, "upper_mark_eV": -0.8}, "Cr 3d": {"electrons_per_atom": 3.9, "centre_eV": -3.54, "lower_mark_eV": -4.2, "upper_mark_eV": -2.6}, "O 2p": {"electrons_per_atom": 4.7, "centre_eV": -1.92, "lower_mark_eV": -3.9, "upper_mark_eV": -0.3}}, "shares_within_0.3_eV_of_the_valence_band_top_percent": {"O 2p": 93, "Tl 6s": 5, "Cr 3d": 1, "the rest": 1}, "shares_within_0.3_eV_of_the_conduction_band_bottom_percent": {"Cr 3d": 54, "O 2p": 32, "Er 5d": 8, "Tl 6p": 3, "the rest": 4}, "shares_of_the_highest_filled_state_percent": {"O 2p": 100}, "shares_of_the_lowest_empty_state_percent": {"Cr 3d": 55, "O 2p": 27, "Er 5d": 11, "Tl 6p": 6, "the rest": 2}}, "structure": {"cell": {"a": 5.701, "c": 7.558}, "sites": [["Tl", "1a", 0, 0, 0], ["Er", "1b", 0, 0, 0.5], ["Cr", "2d", "1/3", "2/3", 0.2467], ["O", "2d", "1/3", "2/3", 0.0358], ["O", "6i", 0.175, 0.825, 0.3182]], "relaxed_in": "r²SCAN", "starting_structure": "a calculated one from the Alexandria database"}, "ground_state": {"method": "r²SCAN", "program": "our DFT code", "energy_above_hull_meV_per_atom": 0, "magnetic_order_without_4f_moments": "none"}, "run_times": {"this_property": ["Our DFT code, r²SCAN single point with density of states (12 atoms, 100 k-points, 968-point k-mesh for the density of states): 30 s on 16 vCPUs (Intel Xeon)."]}}